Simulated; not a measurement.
{"formula": "Ba2MgBi2", "space_group": "Cmc2_1", "property": "point defect", "of": {"defect": "Eu on Ba's site", "site": ["Ba", "4a", 0, 0.0325, 0]}, "method": {"name": "HSE06 supercell at one k-point, with the atoms held where r²SCAN+rVV10 left them after a search in PBEsol, and corrected for its size", "program": "VASP 6.6.1, with our DFT code for the band gap and the permittivities, and pydefect 0.10.1 for the correction", "known_error": "Levels of a 4f shell weren't checked against measurement, but in r²SCAN Eu's lay 1.1 and 2.9 eV nearer the valence band, in two crystals, than an empirical model of spectra puts them."}, "notes": ["Charges from +1 to −1 were calculated, in a supercell of 50 atoms whose images lie 12.9 Å apart. There, at one mean-value k-point, away from Γ, VASP relaxed eleven defect structures with PBEsol, and then, with r²SCAN+rVV10, the best at each charge that the defect held. A relaxation stops, often at its first step in the second functional, once it is predicted to gain under 4 meV more in the first or 8 meV in the second, and that gain is counted. One that runs out of steps may have up to 50 meV left. The size correction (after Kumagai and Oba) uses a static permittivity of 16.1 to 16.4 by axis. Of two sites it is on the one that is lowest at a charge of +1, by 0.39 eV in PBEsol. Its other charges were started only there, and on another site its levels may differ.", "Where Eu has a partly filled d or f shell, its levels are less sure, since its structures and spins come from semilocal functionals, and a hybrid too can misplace such a shell. Spin–orbit coupling is left out, though it is strong in the f shell of Eu.", "Each charge's spin was set by Hund's rule. Only the nearest neighbours are listed, so longer bonds may be left out.", "The remaining notes are on the crystal's structure and ground state.", "The ground state's two gaps alone don't show whether spin–orbit coupling has inverted the bands.", "Without spin–orbit coupling, the gap in r²SCAN+rVV10 of a compound of Pb, Bi or Po can be far wider than the real one, as it is in PbTe and Bi₂Te₃.", "With spin–orbit coupling a gap in r²SCAN+rVV10 is usually too narrow, unless the bands are inverted, so it needn't be nearer the real one than the gap without."], "caution": "Some of these results are doubtful; see the notes after them.", "structure": {"cell": {"a": 4.996, "b": 18.659, "c": 8.538}, "sites": [["Ba", "4a", 0, 0.0325, 0], ["Ba", "4a", 0, 0.205, 0.3254], ["Mg", "4a", 0, 0.4076, 0.148], ["Bi", "4a", 0, 0.1686, 0.7278], ["Bi", "4a", 0, 0.4372, 0.7929]], "relaxed_in": "r²SCAN+rVV10", "starting_structure": "a calculated one from the Open Quantum Materials Database"}, "values": {"host_band_gap_eV": 0.95, "stable_charges": [0], "transition_levels": []}, "ground_state": {"method": "r²SCAN+rVV10", "program": "our DFT code", "energy_above_hull_meV_per_atom": 0, "magnetic_order": "none"}, "notes_on_the_results": {"notes": ["VASP then ran HSE06 on two of the defect's structures and on the perfect cell, with the atoms held. Those are the states that were stable in r²SCAN or might become so, with any other spin that lay lowest in PBEsol but that neither of the two could hold, and the hybrid hasn't tested any other charge. The valence-band top is the perfect cell's highest level, moved by r²SCAN's step from its k-point to the true top, and the gap of 1.0 eV is HSE06's by our DFT code. These values leave out spin–orbit coupling, which narrows the ground state's gap by 0.42 eV.", "The defect is neutral at every Fermi level, with no level found in the gap. No positive state was found to be stable in the gap. No negative state was found to be stable in the gap.", "Counting from the valence-band top, the study from r²SCAN+rVV10's energies, in the same gap, has no level in the gap.", "At a charge of 0, with seven unpaired electrons and 99% of the atoms' spin on one Eu, it has 5 Bi at 3.30 to 3.52 Å and 4 Mg at 3.55 to 4.04 Å, where Ba had 5 Bi at 3.44 to 3.58 Å and 4 Mg at 3.64 to 4.06 Å.", "In HSE06 some of the charge is in a band at a charge of +1, so that state is left out.", "Another form of this crystal is 3 meV per atom lower, so this one may be unstable to a distortion that this supercell can't hold."]}, "run_times": {"this_property": ["Our DFT code, r²SCAN single point, 2 runs (10 atoms): 17 s (24 k-points) and 34 s (144 k-points) on 4 vCPUs (AMD EPYC).", "Our DFT code, r²SCAN single point with band energies (10 atoms, 60 k-points, bands at 102 k-points): 25 s on 16 vCPUs (AMD EPYC).", "Our DFT code, r²SCAN single point with band energies (10 atoms, 60 k-points, bands at 11 k-points): 23 s on 4 vCPUs (AMD EPYC).", "Our DFT code, HSE06 single point with band energies (10 atoms, 48 k-points, bands at 2 k-points): 2.0 min on 32 vCPUs (AMD EPYC).", "Our DFT code, r²SCAN single point with band energies (10 atoms, 48 k-points, bands at 4 k-points): 14 s on 4 vCPUs (Intel Xeon).", "Our DFT code, r²SCAN DFPT Γ-point phonons, permittivity and Born charges with their ground state (10 atoms, 60 k-points, 540-point k-mesh for the density and further k-points of its own for the field's response): 3.2 min on 16 vCPUs (AMD EPYC).", "pydefect, finite-size charge corrections, 11 runs: 2 to 3 s each on 4 vCPUs (AMD EPYC), summing to 28 s.", "Its runs, timed or not, include those on the perfect crystal, and the semilocal search for the defect's structures."]}}